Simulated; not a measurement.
{"formula": "CaLaNi4Ge2", "space_group": "P-6m2", "property": "Bader charges", "method": {"name": "r²SCAN, with Bader's analysis of the density", "program": "our DFT code", "known_error": "In our tests on over 100 crystals, our DFT code's and VASP's mean charges of an element differed by 0.01 e in the median, and by about 0.3 e at most, in perchlorates, where our DFT code's match a calculation with all the electrons."}, "notes": ["A Bader charge is not an oxidation state: in a salt it's usually smaller, and in an alloy it also counts how the atoms share the space.", "Our own script averages the atoms' charges, and gives any maximum of the density on a bond between two like atoms of a non-metal or metalloid to those atoms.", "Electrons between the atoms, as in an electride, count as an atom's unless the density has a maximum there."], "values": {"mean_charges_e": {"Ca": 1.4, "La": 1.45, "Ni": -0.49, "Ge": -0.44}, "mean_basin_volumes_Å3": {"Ca": 14.4, "La": 22.8, "Ni": 16.0, "Ge": 20.3}}, "structure": {"cell": {"a": 4.083, "c": 9.822}, "sites": [["Ca", "1a", 0, 0, 0], ["La", "1d", "1/3", "2/3", 0.5], ["Ni", "2g", 0, 0, 0.2899], ["Ni", "2h", "1/3", "2/3", 0.2076], ["Ge", "2i", "2/3", "1/3", 0.2445]], "relaxed_in": "r²SCAN", "starting_structure": "a calculated one from the Open Quantum Materials Database"}, "ground_state": {"method": "r²SCAN", "program": "our DFT code", "energy_above_hull_meV_per_atom": 25, "magnetic_order": "none"}, "run_times": {"this_property": ["Our DFT code, r²SCAN single point with Bader charges (8 atoms, 720 k-points): 35 s on 4 vCPUs (AMD EPYC)."]}}